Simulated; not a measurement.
{"formula": "CuCo4GaSe8", "space_group": "F-43m", "property": "electric field gradients and quadrupole couplings", "method": {"name": "r²SCAN", "program": "dft", "known_error": "In our tests on 74 crystals, 83 quadrupole couplings of various elements lay typically 10% from the measured ones, and within 25% four times in five, though small ones can be far off."}, "notes": ["The gradients are for atoms at rest. Vzz is the tensor's principal value of largest size. A coupling is the size of eQVzz/h, for the isotope's tabulated quadrupole moment Q (Stone, IAEA, INDC(NDS)-0833, 2021). A site's number counts its element's sites in the structure's order.", "The remaining notes are on the crystal's structure and ground state.", "r²SCAN puts Cu's and Ag's filled d levels too high, so such a compound's gap is typically 0.6 to 1.1 eV too narrow, and can close."], "structure": {"cell": {"a": 10.076}, "sites": [["Cu", "4a", 0, 0, 0], ["Co", "16e", 0.6278, 0.6278, 0.6278], ["Ga", "4c", 0.25, 0.25, 0.25], ["Se", "16e", 0.3888, 0.3888, 0.3888], ["Se", "16e", 0.8617, 0.8617, 0.8617]], "relaxed_in": "r²SCAN", "starting_structure": "a guess, made by putting other elements into another crystal's structure, and relaxing or resizing it with learned potentials"}, "values": {"sites": {"Cu": {"Vzz_1e21_V_per_m2": 0.0}, "Co": {"Vzz_1e21_V_per_m2": -2.84, "asymmetry": 0.0, "Vzz_axis": "along ⟨111⟩", "isotope": "59Co", "quadrupole_coupling_size_MHz": 28.8, "highest_NQR_line_MHz": 6.18}, "Ga": {"Vzz_1e21_V_per_m2": 0.0}, "Se1": {"Vzz_1e21_V_per_m2": 14.1, "asymmetry": 0.0}, "Se2": {"Vzz_1e21_V_per_m2": 1.13, "asymmetry": 0.0}}}, "ground_state": {"method": "r²SCAN", "program": "dft", "energy_above_hull_meV_per_atom": 8, "magnetic_order": "none"}, "notes_on_the_results": {"notes": ["Among the atoms of Co, Vzz lies along 4 different directions.", "By Löwdin's projections, Co's d orbitals hold 7.81 electrons, and dxy + dx²−y² − (dxz + dyz)/2 − dz² is −0.04, with z along the axis of Vzz. These counts move charge from anions to cations, so they compare only between sites with like neighbours, and to about 0.03 electron. A positive imbalance makes Vzz more positive, but uneven p orbitals, which aren't counted, often outweigh it."]}, "run_times": {"this_property": ["r²SCAN single point with electric field gradients (14 atoms, 6×6×6 k-mesh): 26 s on 4 vCPUs (AMD EPYC).", "r²SCAN single point (14 atoms, 6×6×6 k-mesh): 31 s on 4 vCPUs (AMD EPYC).", "Together these used 3.8 vCPU-minutes."]}}